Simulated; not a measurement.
{"series": "Adatoms on bare WC(0001), ending in W", "what_changes": "the adatom", "about": "These values are gathered from the members' own records, and the series may have further members that aren't given here. A pair of members is compared in the methods that have both. The methods disagree on it if two put it in opposite orders, each by more than any stated margin, and it's otherwise too close to tell if one is within that margin. Signs are counted likewise. A percentage is null where the mean size is within the margin. Agreement between methods doesn't show that they're right.", "quantities": [{"quantity": "barrier for hopping, in the easiest direction, in eV", "methods_and_checks": ["Plane-wave PAW in the DFT code. Sites and paths were searched on a learned potential that was corrected to each member's first method, and were converged in every semilocal one, while any hybrid's values are single points. A barrier for hopping is the highest saddle on the lowest route that was found from the adatom's lowest site to a copy of it, less that site's energy. On flat faces, mostly of metals, r²SCAN+rVV10's barriers have a median error of 26% against 87 measurements, which misses our mark of 20%. Only 9 of them weren't on metals."], "members": [{"member": "H", "r²SCAN+rVV10": 0.375, "rev-vdW-DF2": 0.359, "RPBE": 0.352}, {"member": "B", "r²SCAN+rVV10": 0.187, "rev-vdW-DF2": 0.216, "RPBE": 0.182}, {"member": "C", "r²SCAN+rVV10": 0.513, "rev-vdW-DF2": 0.683, "RPBE": 0.622}, {"member": "N", "r²SCAN+rVV10": 1.01, "rev-vdW-DF2": 1.052, "RPBE": 0.982}, {"member": "O", "r²SCAN+rVV10": 1.053, "rev-vdW-DF2": 1.014, "RPBE": 0.942}, {"member": "F", "r²SCAN+rVV10": 0.631, "rev-vdW-DF2": 0.444, "RPBE": 0.389}, {"member": "Na", "r²SCAN+rVV10": 0.025, "rev-vdW-DF2": 0.025, "RPBE": 0.023}, {"member": "Mg", "r²SCAN+rVV10": 0.122, "rev-vdW-DF2": 0.115, "RPBE": 0.102}, {"member": "Al", "r²SCAN+rVV10": 0.083, "rev-vdW-DF2": 0.147, "RPBE": 0.13}, {"member": "Si", "r²SCAN+rVV10": 0.381, "rev-vdW-DF2": 0.417, "RPBE": 0.395}, {"member": "P", "r²SCAN+rVV10": 0.615, "rev-vdW-DF2": 0.698, "RPBE": 0.62}, {"member": "S", "r²SCAN+rVV10": 0.85, "rev-vdW-DF2": 0.824, "RPBE": 0.768}, {"member": "Cl", "r²SCAN+rVV10": 0.774, "rev-vdW-DF2": 0.632, "RPBE": 0.553}, {"member": "Ti", "r²SCAN+rVV10": 0.17, "rev-vdW-DF2": 0.123, "RPBE": 0.134}, {"member": "V", "note": "Its own record lists a doubt.", "r²SCAN+rVV10": 0.15, "rev-vdW-DF2": 0.264, "RPBE": 0.199}, {"member": "Mn", "note": "Its own record lists a doubt.", "r²SCAN+rVV10": 0.109, "rev-vdW-DF2": 0.204, "RPBE": 0.109}, {"member": "Fe", "r²SCAN+rVV10": 0.278, "rev-vdW-DF2": 0.328, "RPBE": 0.27}, {"member": "Co", "r²SCAN+rVV10": 0.403, "rev-vdW-DF2": 0.457, "RPBE": 0.407}, {"member": "Ni", "note": "Its own record lists a doubt.", "r²SCAN+rVV10": 0.376, "rev-vdW-DF2": 0.45, "RPBE": 0.42}, {"member": "Cu", "r²SCAN+rVV10": 0.213, "rev-vdW-DF2": 0.195, "RPBE": 0.17}, {"member": "Ga", "r²SCAN+rVV10": 0.167, "rev-vdW-DF2": 0.111, "RPBE": 0.094}, {"member": "Ge", "r²SCAN+rVV10": 0.308, "rev-vdW-DF2": 0.363, "RPBE": 0.336}, {"member": "Y", "r²SCAN+rVV10": 0.144, "rev-vdW-DF2": 0.055, "RPBE": 0.063}, {"member": "Nb", "r²SCAN+rVV10": 0.4, "rev-vdW-DF2": 0.387, "RPBE": 0.369}, {"member": "Mo", "r²SCAN+rVV10": 0.409, "rev-vdW-DF2": 0.467, "RPBE": 0.431}, {"member": "Ru", "r²SCAN+rVV10": 0.58, "rev-vdW-DF2": 0.673, "RPBE": 0.642}, {"member": "Rh", "r²SCAN+rVV10": 0.666, "rev-vdW-DF2": 0.679, "RPBE": 0.639}, {"member": "Pd", "r²SCAN+rVV10": 0.52, "rev-vdW-DF2": 0.481, "RPBE": 0.436}, {"member": "Ag", "r²SCAN+rVV10": 0.163, "rev-vdW-DF2": 0.145, "RPBE": 0.114}, {"member": "In", "r²SCAN+rVV10": 0.075, "rev-vdW-DF2": 0.051, "RPBE": 0.039}, {"member": "Sn", "r²SCAN+rVV10": 0.179, "rev-vdW-DF2": 0.26, "RPBE": 0.21}, {"member": "Sb", "r²SCAN+rVV10": 0.469, "rev-vdW-DF2": 0.454, "RPBE": 0.433}, {"member": "Hf", "r²SCAN+rVV10": 0.262, "rev-vdW-DF2": 0.157, "RPBE": 0.167}, {"member": "Ta", "r²SCAN+rVV10": 0.424, "rev-vdW-DF2": 0.391, "RPBE": 0.377}, {"member": "W", "r²SCAN+rVV10": 0.495, "rev-vdW-DF2": 0.542, "RPBE": 0.516}, {"member": "Re", "r²SCAN+rVV10": 0.655, "rev-vdW-DF2": 0.713, "RPBE": 0.683}, {"member": "Os", "r²SCAN+rVV10": 0.749, "rev-vdW-DF2": 0.8, "RPBE": 0.766}, {"member": "Ir", "note": "Its own record lists a doubt.", "r²SCAN+rVV10": 0.805, "rev-vdW-DF2": 0.817, "RPBE": 0.779}, {"member": "Pt", "r²SCAN+rVV10": 0.709, "rev-vdW-DF2": 0.646, "RPBE": 0.605}, {"member": "Au", "r²SCAN+rVV10": 0.312, "rev-vdW-DF2": 0.252, "RPBE": 0.215}, {"member": "Pb", "r²SCAN+rVV10": 0.145, "rev-vdW-DF2": 0.212, "RPBE": 0.159}, {"member": "Bi", "r²SCAN+rVV10": 0.425, "rev-vdW-DF2": 0.417, "RPBE": 0.39}], "agreement": {"margin": 0.02, "all methods": {"on_each_member's_sign": {"agree": 42, "disagree": 0}, "on_each_pair's_order": {"agree": 732, "disagree": 51, "too_close_to_tell": 78}}, "rev-vdW-DF2 against r²SCAN+rVV10": {"on_each_member's_sign": {"agree": 42, "disagree": 0}, "on_each_pair's_order": {"agree": 745, "disagree": 46, "too_close_to_tell": 70}, "mean_difference": 0.00812, "mean_absolute_difference_as_percent_of_the_mean_size": 13.5, "mean_absolute_difference_in_changes_between_members_as_percent_of_their_mean_size": 26.1}, "RPBE against r²SCAN+rVV10": {"on_each_member's_sign": {"agree": 42, "disagree": 0}, "on_each_pair's_order": {"agree": 744, "disagree": 37, "too_close_to_tell": 80}, "mean_difference": -0.0273, "mean_absolute_difference_as_percent_of_the_mean_size": 12.3, "mean_absolute_difference_in_changes_between_members_as_percent_of_their_mean_size": 23.8}}}, {"quantity": "adsorption energy, in eV", "methods_and_checks": ["Plane-wave PAW in the DFT code. Sites and paths were searched on a learned potential that was corrected to each member's first method, and were converged in every semilocal one, while any hybrid's values are single points. An adsorption energy is from the clean slab and the free atom, and is negative where the atom binds. Against 26 measured adsorption energies of metal atoms, nearly all on metals, r²SCAN+rVV10's median error is 26% (0.53 eV; always guessing the measured median gives 15%), and it binds too strongly in 21. That misses our mark of 10%."], "members": [{"member": "H", "r²SCAN+rVV10": -3.535, "rev-vdW-DF2": -3.45, "RPBE": -3.178}, {"member": "B", "r²SCAN+rVV10": -5.453, "rev-vdW-DF2": -5.291, "RPBE": -4.869}, {"member": "C", "r²SCAN+rVV10": -7.171, "rev-vdW-DF2": -7.4, "RPBE": -6.846}, {"member": "N", "r²SCAN+rVV10": -6.957, "rev-vdW-DF2": -7.307, "RPBE": -6.684}, {"member": "O", "r²SCAN+rVV10": -7.745, "rev-vdW-DF2": -7.887, "RPBE": -7.129}, {"member": "F", "r²SCAN+rVV10": -5.281, "rev-vdW-DF2": -5.247, "RPBE": -4.616}, {"member": "Na", "r²SCAN+rVV10": -2.403, "rev-vdW-DF2": -2.08, "RPBE": -1.901}, {"member": "Mg", "r²SCAN+rVV10": -1.977, "rev-vdW-DF2": -1.546, "RPBE": -1.279}, {"member": "Al", "r²SCAN+rVV10": -3.461, "rev-vdW-DF2": -3.194, "RPBE": -2.798}, {"member": "Si", "r²SCAN+rVV10": -5.15, "rev-vdW-DF2": -5.024, "RPBE": -4.514}, {"member": "P", "r²SCAN+rVV10": -5.789, "rev-vdW-DF2": -5.826, "RPBE": -5.183}, {"member": "S", "r²SCAN+rVV10": -6.849, "rev-vdW-DF2": -6.73, "RPBE": -6.049}, {"member": "Cl", "r²SCAN+rVV10": -4.815, "rev-vdW-DF2": -4.6, "RPBE": -3.934}, {"member": "Ti", "r²SCAN+rVV10": -4.688, "rev-vdW-DF2": -4.82, "RPBE": -4.286}, {"member": "V", "note": "Its own record lists a doubt.", "r²SCAN+rVV10": -4.018, "rev-vdW-DF2": -4.377, "RPBE": -3.671}, {"member": "Cr", "note": "Its own record lists a doubt.", "r²SCAN+rVV10": -2.9, "rev-vdW-DF2": -2.886, "RPBE": -2.413}, {"member": "Mn", "note": "Its own record lists a doubt.", "r²SCAN+rVV10": -3.061, "rev-vdW-DF2": -3.072, "RPBE": -2.555}, {"member": "Fe", "r²SCAN+rVV10": -4.309, "rev-vdW-DF2": -4.349, "RPBE": -3.71}, {"member": "Co", "r²SCAN+rVV10": -4.437, "rev-vdW-DF2": -4.718, "RPBE": -3.966}, {"member": "Ni", "note": "Its own record lists a doubt.", "r²SCAN+rVV10": -4.547, "rev-vdW-DF2": -4.819, "RPBE": -4.109}, {"member": "Cu", "r²SCAN+rVV10": -3.822, "rev-vdW-DF2": -3.391, "RPBE": -2.906}, {"member": "Ga", "r²SCAN+rVV10": -3.154, "rev-vdW-DF2": -2.907, "RPBE": -2.453}, {"member": "Ge", "r²SCAN+rVV10": -4.714, "rev-vdW-DF2": -4.576, "RPBE": -3.963}, {"member": "Y", "r²SCAN+rVV10": -4.988, "rev-vdW-DF2": -4.545, "RPBE": -4.02}, {"member": "Nb", "r²SCAN+rVV10": -5.785, "rev-vdW-DF2": -6.244, "RPBE": -5.345}, {"member": "Mo", "r²SCAN+rVV10": -4.573, "rev-vdW-DF2": -5.403, "RPBE": -4.377}, {"member": "Ru", "r²SCAN+rVV10": -5.971, "rev-vdW-DF2": -6.595, "RPBE": -5.541}, {"member": "Rh", "r²SCAN+rVV10": -5.872, "rev-vdW-DF2": -6.314, "RPBE": -5.334}, {"member": "Pd", "r²SCAN+rVV10": -4.864, "rev-vdW-DF2": -4.565, "RPBE": -3.788}, {"member": "Ag", "r²SCAN+rVV10": -3.107, "rev-vdW-DF2": -2.755, "RPBE": -2.175}, {"member": "In", "r²SCAN+rVV10": -3.014, "rev-vdW-DF2": -2.772, "RPBE": -2.294}, {"member": "Sn", "r²SCAN+rVV10": -4.196, "rev-vdW-DF2": -4.069, "RPBE": -3.413}, {"member": "Sb", "r²SCAN+rVV10": -4.636, "rev-vdW-DF2": -4.59, "RPBE": -3.848}, {"member": "Hf", "r²SCAN+rVV10": -5.896, "rev-vdW-DF2": -5.519, "RPBE": -4.881}, {"member": "Ta", "r²SCAN+rVV10": -6.656, "rev-vdW-DF2": -6.638, "RPBE": -5.833}, {"member": "W", "r²SCAN+rVV10": -6.129, "rev-vdW-DF2": -6.731, "RPBE": -5.65}, {"member": "Re", "r²SCAN+rVV10": -6.269, "rev-vdW-DF2": -6.612, "RPBE": -5.611}, {"member": "Os", "r²SCAN+rVV10": -7.257, "rev-vdW-DF2": -7.667, "RPBE": -6.617}, {"member": "Ir", "note": "Its own record lists a doubt.", "r²SCAN+rVV10": -7.338, "rev-vdW-DF2": -7.664, "RPBE": -6.596}, {"member": "Pt", "r²SCAN+rVV10": -6.7, "rev-vdW-DF2": -6.604, "RPBE": -5.685}, {"member": "Au", "r²SCAN+rVV10": -4.153, "rev-vdW-DF2": -3.766, "RPBE": -3.031}, {"member": "Pb", "r²SCAN+rVV10": -3.883, "rev-vdW-DF2": -3.805, "RPBE": -3.142}, {"member": "Bi", "r²SCAN+rVV10": -4.183, "rev-vdW-DF2": -4.258, "RPBE": -3.481}], "agreement": {"margin": 0.02, "all methods": {"on_each_member's_sign": {"agree": 43, "disagree": 0}, "on_each_pair's_order": {"agree": 836, "disagree": 55, "too_close_to_tell": 12}}, "rev-vdW-DF2 against r²SCAN+rVV10": {"on_each_member's_sign": {"agree": 43, "disagree": 0}, "on_each_pair's_order": {"agree": 845, "disagree": 45, "too_close_to_tell": 13}, "mean_difference": -0.0211, "mean_absolute_difference_as_percent_of_the_mean_size": 5.2, "mean_absolute_difference_in_changes_between_members_as_percent_of_their_mean_size": 21.6}, "RPBE against r²SCAN+rVV10": {"on_each_member's_sign": {"agree": 43, "disagree": 0}, "on_each_pair's_order": {"agree": 854, "disagree": 44, "too_close_to_tell": 5}, "mean_difference": 0.652, "mean_absolute_difference_as_percent_of_the_mean_size": 13.2, "mean_absolute_difference_in_changes_between_members_as_percent_of_their_mean_size": 15.2}}}]}